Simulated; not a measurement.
{"formula": "Zn4Se3S", "space_group": "R3m", "property": "point defect", "of": {"defect": "N on Se's site", "site": ["Se", "3a", 0, 0, 0.5598]}, "method": {"name": "HSE06 supercell at one k-point, with the atoms held where r²SCAN left them after a search in PBEsol, and corrected for its size", "program": "VASP 6.6.1, with our DFT code for the band gap and the permittivities, and pydefect 0.10.1 for the correction", "known_error": "Only two deep acceptors' levels were checked, which were 0.06 and 0.13 eV deeper than measured."}, "notes": ["Only the nearest neighbours are listed, so longer bonds may be left out.", "The remaining notes are on the crystal's structure and ground state.", "The gap in r²SCAN is typically 20 to 30% too narrow, by our tests."], "caution": "Some of these results are doubtful; see the notes after them.", "values": {"host_band_gap_eV": 2.47, "stable_charges": [0, -1], "transition_levels": [{"charges": "0/-1", "above_valence_band_eV": null, "below_conduction_band_eV": null}]}, "structure": {"cell": {"a": 3.957, "c": 38.791}, "sites": [["Zn", "3a", 0, 0, 0], ["Zn", "3a", 0, 0, 0.2482], ["Zn", "3a", 0, 0, 0.4966], ["Zn", "3a", 0, 0, 0.7448], ["Se", "3a", 0, 0, 0.3114], ["Se", "3a", 0, 0, 0.5598], ["Se", "3a", 0, 0, 0.8081], ["S", "3a", 0, 0, 0.0602]], "relaxed_in": "r²SCAN", "starting_structure": "a calculated one from the Alexandria database"}, "ground_state": {"method": "r²SCAN", "program": "our DFT code", "energy_above_hull_meV_per_atom": 9, "magnetic_order": "none"}, "notes_on_the_results": {"notes": ["Charges from +1 to −1 were calculated, in a supercell of 56 atoms whose images lie 10.5 Å apart. There, at one mean-value k-point, away from Γ, VASP relaxed ten defect structures with PBEsol, and then, with r²SCAN, the best at each charge that the defect held. A relaxation stops, often at its first step in the second functional, once it is predicted to gain under 4 meV more in the first or 8 meV in the second, and that gain is counted. One that runs out of steps may have up to 50 meV left. The size correction (after Kumagai and Oba) uses a static permittivity of 9.2 to 9.3 by axis. Of three sites it is on the one that is lowest at a charge of −1, by 0.02 and 0.05 eV in PBEsol. Its other charges were started only there, and on another site its levels may differ.", "VASP then ran HSE06 on three of the defect's structures and on the perfect cell, with the atoms held. Those are the states that were stable in r²SCAN or might become so, and the hybrid hasn't tested any other charge. The valence-band top is the perfect cell's highest level, moved by r²SCAN's step from its k-point to the true top, and the gap of 2.5 eV is HSE06's by our DFT code.", "A carrier is widely spread in the hybrid. In so small a cell its exchange with itself and the size correction then make its level too deep, so that isn't settled. In our tests such acceptors came out 0.15 to 0.35 eV deeper than measured.", "As the Fermi level rises through the gap, the defect's charge goes from 0 to −1. (0/−1) isn't settled, and came out 0.14 eV above the valence-band top and 2.33 eV below the conduction-band bottom. No positive state was found to be stable in the gap (though the crossing (+1/0) lies only 0.24 eV inside the valence band).", "Counting from the valence-band top, the study from r²SCAN's energies, in the same gap, has (0/−1) shallow, about 0.11 eV from the valence-band top by a hydrogen-like model.", "At a charge of −1, it has 4 Zn at 1.96 Å, where Se had 4 Zn at 2.44 Å. At a charge of 0, with one unpaired electron, it has 4 Zn at 1.97 Å, where Se had 4 Zn at 2.44 Å.", "At a charge of 0 a carrier has a wide orbital, which in so small a cell gains up to 0.11 eV too much by exchange with itself, so it may be bound that much less.", "At a charge of +1 at least one starting structure didn't settle, or rearranged the whole cell, and is left out.", "HSE06 often makes so wide a gap too narrow, by a few tenths of an eV or, in the widest, by over 2 eV, so levels may lie further from one edge or both than is given, and one just inside the true gap may be missed."]}, "run_times": {"this_property": ["Our DFT code, r²SCAN single point (8 atoms, 64 k-points): 6 s on 4 vCPUs (Intel Xeon Platinum 8488C).", "Our DFT code, HSE06 single point (8 atoms, 64 k-points): 29 s on 16 vCPUs (AMD EPYC).", "Our DFT code, r²SCAN single point with band energies (8 atoms, 121 k-points, bands at 4 k-points): 11 s on 4 vCPUs (Intel Xeon Platinum 8488C).", "Our DFT code, r²SCAN DFPT Γ-point phonons, permittivity and Born charges with their ground state (8 atoms, 100 k-points, further k-points of its own for the field's response): 3.2 min on 4 vCPUs (AMD EPYC 7R32).", "pydefect, finite-size charge corrections, 12 runs: 2 to 3 s each on 4 vCPUs (AMD EPYC), summing to 26 s.", "Its runs, timed or not, include those on the perfect crystal, and the semilocal search for the defect's structures."]}}